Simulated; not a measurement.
{"formula": "RhSb3", "space_group": "Im-3", "property": "the elastic constants, and the bulk, shear and Young's moduli, in a hybrid", "method": {"name": "small strains in a hybrid, starting from the crystal as relaxed in PBE0", "program": "dft", "run_in": "PBE0", "as_run": ["The DFT code strained the relaxed crystal in PBE0. Its stresses are corrected for a coarse k-mesh by runs of r²SCAN. r²SCAN has next to no gap there, so that correction is rough. With unscreened exchange a metal's shear constants may be further off."], "in_general": "The crystal is strained slightly along each independent direction, in the hybrid that relaxed it and its own magnetic order. Each cell's atoms are relaxed on a coarse k-mesh, and r²SCAN's change of stress on a fine one corrects for that, except in a magnetic or correlated insulator, or where a strain nearly closes r²SCAN's gap. The moduli are Hill's means at 0 K. The DFT code relaxes the crystal and each strained cell's atoms, and gives the stresses. Our own scripts combine them and fit the constants.", "caveats": ["Those differ slightly, which adds to the error of any difference between the runs, and can by itself fail a check."]}, "caution": "Some of these results are doubtful; see the notes after them.", "structure": {"cell": {"a": 9.247}, "sites": [["Rh", "8c", 0.25, 0.25, 0.25], ["Sb", "24g", 0, 0.1542, 0.3403]], "relaxed_in": "PBE0", "starting_structure": "a measured one from the Crystallography Open Database"}, "values": {"bulk_modulus_in_GPa": 105, "shear_modulus_in_GPa": 68, "Young's_modulus_in_GPa": 167}, "notes_on_the_results": {"notes": ["The DFT code strained the relaxed crystal in PBE0. Its stresses are corrected for a coarse k-mesh by runs of r²SCAN. r²SCAN has next to no gap there, so that correction is rough. With unscreened exchange a metal's shear constants may be further off.", "Elastic constants in GPa (atoms relaxed under strains of about 2%): C₁₁ = 213, C₁₂ = 50.5, C₄₄ = 60.1.", "A polycrystal, by Hill's mean: bulk modulus 105 GPa, shear modulus 67.7 GPa, Young's modulus 167 GPa, Poisson's ratio 0.23.", "With 27 k-points on the coarse mesh in place of 8, the bulk and shear moduli are 105 and 65.8 GPa, and single strains' stiffnesses move by up to 4%.", "Held at the hybrid's lattice and not its own, and with its atoms relaxed, r²SCAN gives a bulk modulus of 108 GPa and a shear modulus of 61.8 GPa."], "on_the_method": {"caveats": ["With 27 k-points on the coarse mesh in place of 8, the bulk and shear moduli are 105 and 65.8 GPa, and single strains' stiffnesses move by up to 4%."]}}, "run_times": {"this_calculation": ["r²SCAN relaxation in a fixed cell for the elastic constants, 3 runs (16 atoms, 7×7×7 k-mesh): from 22 s (3 steps) to 2.7 min (5 steps) on 16 vCPUs, summing to 5.1 min.", "PBE0 relaxation in a fixed cell for the elastic constants, 2 runs (16 atoms, 2×2×2 k-mesh, 4 steps): 26 to 28 s each on 16 vCPUs.", "r²SCAN single point for the elastic constants, 4 runs (16 atoms): from 8 s (2×2×2 k-mesh) to 12 s (3×3×3 k-mesh) on 4 vCPUs (AMD EPYC), summing to 39 s.", "r²SCAN single point for the elastic constants, 2 runs (16 atoms, 7×7×7 k-mesh): 24 to 25 s each on 16 vCPUs (AMD EPYC).", "PBE0 single point for the elastic constants, 2 runs (16 atoms, 3×3×3 k-mesh): 33 to 51 s each on 16 vCPUs.", "Together these used 2.2 vCPU-hours."]}}